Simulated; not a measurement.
{"formula": "Sc2HfS4", "space_group": "Cmmm", "property": "relaxed structure and formation energy", "method": {"name": "r²SCAN", "program": "dft", "known_error": "On compounds other than oxides and halides in our tests, it missed measured formation enthalpies by 0.06 eV per atom and volumes by 1.6% on average. Its competing phases and elements may have used one too. Put on one zero, their energies agreed within 0.13 meV per atom in nine of ten, but about one magnetic run in fifty ended in another state."}, "notes": ["A learned potential took the relaxation's first steps, and DFT finished it. No distortion of lower symmetry was looked for, except any that an order of spins or orbitals brings, so the crystal may be unstable against one.", "The values with spin–orbit coupling rest on a further run, with no atom moved. All the others leave it out.", "The hull is built from a list of measured and predicted phases of these elements, in the same method. Most of those were relaxed by a learned potential and then loosely by DFT, which in a few left the potential's cell as it was.", "In our tests the cohesive energies of 22 transition metals missed by 0.4 eV per atom on average, and a compound carries its elements' errors in proportion.", "The states at the Fermi level are averaged over about 0.1 eV.", "A label such as S1 counts that element's sites, in the structure's order.", "The formation energy is relative to hcp Sc (ferromagnetic in r²SCAN, unlike the real metal; the moments lower that metal by about 40 meV per Sc atom), hcp Hf and orthorhombic S₈.", "Our list of phases has no other structure of this formula, so none was compared."], "values": {"formation_energy_eV_per_atom": -2.051, "energy_above_hull_meV_per_atom": 10, "cohesive_energy_eV_per_atom": 5.8, "band_gap_eV": 0.0, "states_at_fermi_level_per_eV_per_atom": 0.41, "unenhanced_sommerfeld_coefficient_mJ_per_K2_per_mol_of_atoms": 0.97, "density_g_per_cm3": 4.77, "volume_Å3_per_atom": 19.73, "magnetic_order": "none", "formation_energy_with_spin_orbit_eV_per_atom": -2.049, "band_gap_with_spin_orbit_eV": 0.0, "states_at_fermi_level_with_spin_orbit_per_eV_per_atom": 0.41, "dimensions_of_bonding": 3, "is_polar": false, "nearest_neighbours_Å": {"Hf–S": 2.57, "Sc–S": 2.57}, "neighbours": {"Sc": "6 S (2 at 2.57 and 4 at 2.59 Å) [ScS₆ octahedron]", "Hf": "6 S (4 at 2.57 and 2 at 2.59 Å) [HfS₆ octahedron]", "S1": "2 Hf at 2.57 Å and 2 Sc at 2.57 Å", "S2": "1 Hf at 2.59 Å and 4 Sc at 2.59 Å"}, "shortest_distances_of_other_pairs_Å": {"Sc–Sc": 3.64, "Hf–Hf": 3.64, "Sc–Hf": 3.65}, "lowest_mixture_of_other_formulas": [{"formula": "Sc3S4", "space_group": "C2/m", "share_of_atoms": 0.625, "formation_energy_eV_per_atom": -2.217, "structure_is_by_analogy": true}, {"formula": "ScHf4S8", "space_group": "R-3m", "share_of_atoms": 0.232, "formation_energy_eV_per_atom": -1.87, "structure_is_by_analogy": true}, {"formula": "HfS", "space_group": "P-6m2", "share_of_atoms": 0.143, "formation_energy_eV_per_atom": -1.689, "structure_is_from": "the Materials Project"}], "energy_above_that_mixture_meV_per_atom": 10}, "structure": {"cell": {"a": 7.399, "b": 10.268, "c": 3.636}, "sites": [["Sc", "4e", 0.25, 0.25, 0], ["Hf", "2c", 0.5, 0, 0.5], ["S", "4g", 0.2552, 0, 0], ["S", "4j", 0, 0.2477, 0.5]], "relaxed_in": "r²SCAN", "before_relaxation": {"source": "a calculated one from the Alexandria database", "space_group": "Cmmm", "cell": {"a": 7.417, "b": 10.278, "c": 3.635}, "sites": [["Sc", "4e", 0.25, 0.25, 0], ["Hf", "2c", 0.5, 0, 0.5], ["S", "4g", 0.2538, 0, 0], ["S", "4j", 0, 0.247, 0.5]]}}, "notes_on_the_results": {"notes": ["Through its 6 S, Sc shares edges with 4 Sc and 4 Hf, and corners with 6 Sc (Sc–S–Sc 178 to 179°). Through its 6 S, Hf shares edges with 8 Sc and 2 Hf.", "The relaxed crystal is itself among the listed phases, one from Alexandria.", "No lower state came from starting with parallel or opposed spins. The first, coarse run had moments, which died in the relaxation."]}, "run_times": {"relaxation_and_ground_state": ["The learned potential PET-MAD, first guess at the structure, which DFT may not use (7 atoms): 10 s on 4 vCPUs (Intel Xeon).", "r²SCAN single point, 10 runs: from 7 s (7 atoms, 240 k-points, light settings) to 22 s (14 atoms, 120 k-points, spin-polarised, light settings) on 4 vCPUs (AMD EPYC), summing to 1.8 min.", "r²SCAN single point, 3 runs (14 atoms, spin-polarised, light settings): from 10 s (5×5×5 k-mesh) to 17 s (160 k-points) on 16 vCPUs (AMD EPYC), summing to 40 s.", "r²SCAN relaxation, 2 runs (7 atoms, 250 k-points, spin-polarised, 5 steps): 7 to 11 s each on 16 vCPUs (AMD EPYC).", "r²SCAN single point with band energies (7 atoms, 336 k-points, bands at 272 k-points): 10 s on 16 vCPUs (AMD EPYC).", "r²SCAN single point with density of states (7 atoms, 128 k-points, 1,024-point k-mesh for the density of states): 13 s on 4 vCPUs (AMD EPYC).", "r²SCAN+SOC single point with density of states (7 atoms, 128 k-points, 1,024-point k-mesh for the density of states): 15 s on 16 vCPUs (AMD EPYC).", "Together these used 31 vCPU-minutes."]}}